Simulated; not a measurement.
{"formula": "BiMgMnO6", "space_group": "P-1", "property": "electric field gradients and quadrupole couplings", "method": {"name": "r²SCAN", "program": "dft", "known_error": "In our tests on 74 crystals, none a known magnet or with a U, 83 quadrupole couplings lay typically 10% from the measured ones, but small ones can be far off, and in four salts with nearly degenerate d orbitals Fe's Mössbauer splittings were mostly 1.6 to 3 times too large."}, "notes": ["The gradients are for atoms at rest. Vzz is the tensor's principal value of largest size. A coupling is the size of eQVzz/h, for the isotope's tabulated quadrupole moment Q (Stone, IAEA, INDC(NDS)-0833, 2021, and for Bi arXiv:2503.19488). A site's number counts its element's sites in the structure's order. The gradients are calculated with harder PAW data than usual, which can change the gradients at elements other than Bi by about a tenth.", "Spin–orbit coupling is left out, which can move the gradients at and beside Bi. In our tests it moved some heavy elements' by next to nothing, and Bi's in Bi₂Se₃ by over half.", "The gradients are those of the magnetic state, whose order, uneven filling of the orbitals or slight distortion can give a site a gradient or an asymmetry that the structure's symmetry forbids. Where it makes a site's atoms differ, the largest is given. An NQR line leaves out the hyperfine field of that order, which would split it.", "The remaining notes are on the crystal's structure and ground state.", "r²SCAN can choose the wrong magnetic order, or give one to a crystal that really has none."], "caution": "Some of these results are doubtful; see the notes after them.", "structure": {"cell": {"a": 5.194, "b": 9.063, "c": 9.821, "alpha": 65.13, "beta": 75.72, "gamma": 89.09}, "sites": [["Bi", "2i", 0.1127, 0.4565, 0.7543], ["Bi", "2i", 0.3759, 0.0381, 0.2532], ["Mg", "1a", 0, 0, 0], ["Mg", "1e", 0.5, 0.5, 0], ["Mg", "2i", 0.251, 0.2502, 0.5015], ["Mn", "2i", 0.1382, 0.789, 0.7493], ["Mn", "2i", 0.3726, 0.7112, 0.2508], ["O", "2i", 0.0139, 0.6978, 0.6369], ["O", "2i", 0.0151, 0.6535, 0.37], ["O", "2i", 0.0363, 0.9998, 0.6207], ["O", "2i", 0.2143, 0.8918, 0.8646], ["O", "2i", 0.2275, 0.5831, 0.8687], ["O", "2i", 0.23, 0.2674, 0.1237], ["O", "2i", 0.267, 0.235, 0.8789], ["O", "2i", 0.2785, 0.9163, 0.1303], ["O", "2i", 0.2907, 0.6129, 0.1307], ["O", "2i", 0.4685, 0.8004, 0.3724], ["O", "2i", 0.4735, 0.5026, 0.3807], ["O", "2i", 0.4894, 0.8458, 0.6296]], "relaxed_in": "r²SCAN", "starting_structure": "a calculated one from the Alexandria database"}, "values": {"sites": {"Bi1": {"Vzz_1e21_V_per_m2": 22.9, "asymmetry": 0.59, "Vzz_axis": "at 58° to its shortest bond (to O)", "isotope": "209Bi", "quadrupole_coupling_size_MHz": 234, "highest_NQR_line_MHz": 37.9}, "Bi2": {"Vzz_1e21_V_per_m2": 22.2, "asymmetry": 0.72, "Vzz_axis": "at 56° to its shortest bond (to O)", "isotope": "209Bi", "quadrupole_coupling_size_MHz": 227, "highest_NQR_line_MHz": 36.2}, "Mg1": {"Vzz_1e21_V_per_m2": 1.69, "asymmetry": 0.37, "isotope": "25Mg", "quadrupole_coupling_size_MHz": 8.14, "highest_NQR_line_MHz": 2.38}, "Mg2": {"Vzz_1e21_V_per_m2": 1.97, "asymmetry": 0.29, "isotope": "25Mg", "quadrupole_coupling_size_MHz": 9.48, "highest_NQR_line_MHz": 2.8}, "Mg3": {"Vzz_1e21_V_per_m2": 1.93, "asymmetry": 0.36, "isotope": "25Mg", "quadrupole_coupling_size_MHz": 9.26, "highest_NQR_line_MHz": 2.71}, "Mn1": {"Vzz_1e21_V_per_m2": -2.39, "asymmetry": 0.1, "isotope": "55Mn", "quadrupole_coupling_size_MHz": 19.1, "highest_NQR_line_MHz": 5.71}, "Mn2": {"Vzz_1e21_V_per_m2": -2.02, "asymmetry": 0.43, "isotope": "55Mn", "quadrupole_coupling_size_MHz": 16.1, "highest_NQR_line_MHz": 4.67}, "O1": {"Vzz_1e21_V_per_m2": 5.33, "asymmetry": 0.75, "isotope": "17O", "quadrupole_coupling_size_MHz": 3.3, "highest_NQR_line_MHz": 0.91}, "O2": {"Vzz_1e21_V_per_m2": -9.94, "asymmetry": 0.74, "isotope": "17O", "quadrupole_coupling_size_MHz": 6.15, "highest_NQR_line_MHz": 1.7}, "O3": {"Vzz_1e21_V_per_m2": -4.66, "asymmetry": 0.25, "isotope": "17O", "quadrupole_coupling_size_MHz": 2.88, "highest_NQR_line_MHz": 0.854}, "O4": {"Vzz_1e21_V_per_m2": -6.33, "asymmetry": 0.98, "isotope": "17O", "quadrupole_coupling_size_MHz": 3.92, "highest_NQR_line_MHz": 1.04}, "O5": {"Vzz_1e21_V_per_m2": -10.4, "asymmetry": 0.74, "isotope": "17O", "quadrupole_coupling_size_MHz": 6.45, "highest_NQR_line_MHz": 1.78}, "O6": {"Vzz_1e21_V_per_m2": 5.77, "asymmetry": 0.98, "isotope": "17O", "quadrupole_coupling_size_MHz": 3.57, "highest_NQR_line_MHz": 0.948}, "O7": {"Vzz_1e21_V_per_m2": -4.14, "asymmetry": 0.8, "isotope": "17O", "quadrupole_coupling_size_MHz": 2.56, "highest_NQR_line_MHz": 0.701}, "O8": {"Vzz_1e21_V_per_m2": -10.5, "asymmetry": 0.72, "isotope": "17O", "quadrupole_coupling_size_MHz": 6.52, "highest_NQR_line_MHz": 1.81}, "O9": {"Vzz_1e21_V_per_m2": -8.69, "asymmetry": 0.77, "isotope": "17O", "quadrupole_coupling_size_MHz": 5.38, "highest_NQR_line_MHz": 1.48}, "O10": {"Vzz_1e21_V_per_m2": -8.74, "asymmetry": 0.73, "isotope": "17O", "quadrupole_coupling_size_MHz": 5.41, "highest_NQR_line_MHz": 1.5}, "O11": {"Vzz_1e21_V_per_m2": -5.35, "asymmetry": 0.95, "isotope": "17O", "quadrupole_coupling_size_MHz": 3.31, "highest_NQR_line_MHz": 0.883}, "O12": {"Vzz_1e21_V_per_m2": -10.7, "asymmetry": 0.7, "isotope": "17O", "quadrupole_coupling_size_MHz": 6.63, "highest_NQR_line_MHz": 1.84}}}, "ground_state": {"method": "r²SCAN", "program": "dft", "energy_above_hull_meV_per_atom": 193, "magnetic_order": "ferrimagnetic"}, "notes_on_the_results": {"notes": ["By Löwdin's projections, Bi1's p orbital along the axis of Vzz holds 0.53 electrons, and the two across it 0.57 each on average; Bi2's p orbital along the axis of Vzz holds 0.53 electrons, and the two across it 0.57 each on average. These counts move charge from anions to cations, so they compare only between sites with like neighbours, and to about 0.03 electron. In our tests an imbalance of under 0.2 electron followed the gradient poorly.", "Where the asymmetry is near 1, Vzz's sign and axis say little.", "The remaining notes are on the crystal's structure and ground state.", "The crystal's relaxation began in space group P-31c with 18 atoms in the primitive cell, and didn't keep that symmetry.", "Against the structure on which the magnetic orders were first compared, the lowest one's relaxation strains the crystal by up to 3.4% and shifts atoms by up to 0.14 Å.", "The ground state's band edges weren't searched for again with spin–orbit coupling, so its gap with that may be too wide.", "Without a U, the gap in r²SCAN of a compound with moments on an open d shell can be several times too narrow."]}, "run_times": {"this_property": ["r²SCAN single point with electric field gradients (36 atoms, 300 k-points, spin-polarised, 800 eV cutoff): 7.3 min on 32 vCPUs (AMD EPYC).", "r²SCAN single point (36 atoms, 300 k-points, spin-polarised): 5.2 min on 16 vCPUs (AMD EPYC).", "Together these used 5.3 vCPU-hours."]}}